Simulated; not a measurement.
{"formula": "BaZn2Sn2", "space_group": "P4/nmm", "property": "phonon-limited electrical resistivity", "method": {"name": "Harmonic phonons and their coupling to the electrons by linear response in PBEsol, with spin–orbit coupling, and then the Boltzmann equation, whose result our own script scales to the converged plasma energy", "program": "dft", "known_error": "In our tests on 16 heavy metals it gave 0.6 to 1.3 times the measured resistivities, and typically 0.85 times."}, "notes": ["The mesh of phonons stands for a supercell 11 Å wide. The electrons' smearing of 0.4 eV, with which the phonons were calculated, can hide a weak charge-density wave. For the sums over the Fermi surface, the phonons and their coupling were interpolated onto a much denser mesh.", "The resistivity that is given without an axis is the inverse of the conductivity's mean over directions, the mean free path is a mean too, and the plasma energy a root mean square.", "In our tests on 19 superconductors, which were without spin–orbit coupling, λ in PBEsol missed the value inferred from experiment by a factor of 1.4 on average.", "It's in PBEsol since we don't run r²SCAN's linear response with spin–orbit coupling."], "caution": "Some of these results are doubtful; see the notes after them.", "values": {"resistivity_300K_microohm_cm": 22, "resistivity_by_axis_300K_microohm_cm": {"a": 16, "c": 120}, "resistivity_rise_300K_percent_per_K": 0.34, "resistivity_77K_microohm_cm": 4.6, "resistivity_of_8nm_wire_along_best_of_three_axes_300K_microohm_cm": 38, "current_weighted_mean_free_path_300K_nm": 11, "drude_lifetime_300K_fs": 11, "electronic_thermal_conductivity_by_wiedemann_franz_300K_W_per_m_K": 34, "plasma_energy_eV": 4.5, "plasma_energy_by_axis_eV": {"a": 5.3, "c": 2.0}, "root_mean_square_fermi_speed_1e6_m_per_s": 0.83, "states_of_both_spins_at_fermi_level_per_eV_per_atom": 0.28, "electron_phonon_coupling_lambda": 0.43, "transport_electron_phonon_coupling": 0.41, "phonon_energy_below_which_half_of_the_transport_coupling_lies_meV": 8.8, "phonon_energy_below_which_half_of_the_resistivity_at_77K_lies_meV": 7.9}, "structure": {"origin_choice": 2, "cell": {"a": 4.765, "c": 11.27}, "sites": [["Ba", "2c", 0.25, 0.25, 0.2421], ["Zn", "2a", 0.75, 0.25, 0], ["Zn", "2c", 0.25, 0.25, 0.6346], ["Sn", "2b", 0.75, 0.25, 0.5], ["Sn", "2c", 0.25, 0.25, 0.8723]], "relaxed_in": "r²SCAN", "starting_structure": "a measured one from the Crystallography Open Database"}, "ground_state": {"method": "r²SCAN", "program": "dft", "energy_above_hull_meV_per_atom": 0, "magnetic_order": "none"}, "notes_on_the_results": {"notes": ["The values aren't for the structure given, but for the one to which it relaxes again in PBEsol without spin–orbit coupling, where its volume is 3.4% smaller.", "The density of states is averaged over much less than 0.1 eV, and a mean over that range differs from it.", "In μΩ cm, the resistivity is 1207 times the transport coupling, λ_tr, over the square of the plasma energy in eV, times 0.98 for how fully 300 K excites the phonons, and times 0.92 for the rest: the current favours the states that scatter least, and the bands change within kT of the Fermi level. The rise with temperature and the value at 77 K are by Ziman's formula, which at 77 K lay 10 to 80% above the full Boltzmann equation in our tests.", "The wire is a square one along a, the best of three directions at right angles, whose walls scatter every electron diffusely. Wires in other directions may differ: in our two tests on cubic metals, they gave up to 7% more in NiAl, and about twice as much in ReO₃.", "The mean free path isn't scaled to the converged plasma energy, and its convergence with the mesh for the Fermi surface wasn't checked. With an eighth of the points on the mesh for the Fermi surface, the resistivity comes out within 1%, and the wire's differs by under 1%. The density of states on the mesh for the Fermi surface is 4% above the converged one, so λ is probably about as much too high. The figure that is given for the states at the Fermi level is the converged one, and not the mesh's. The phonons' own mesh wasn't refined. The phonons were calculated directly at none of the wavevectors that would double the primitive cell, so an instability there could be missed."]}, "run_times": {"this_property": ["PBEsol single point, 2 runs (10 atoms): 6 s (32 k-points) and 16 s (384 k-points) on 4 vCPUs (Intel Xeon).", "PBEsol relaxation (10 atoms, 144 k-points, 5 steps): 15 s on 4 vCPUs (Intel Xeon).", "PBEsol relaxation (10 atoms, 384 k-points, 5 steps): 6 s on 16 vCPUs (AMD EPYC).", "PBEsol+SOC DFPT electron–phonon coupling with its ground state, Boltzmann resistivity and Eliashberg equations (10 atoms, 243 k-points, 9-point q-mesh, 4,608-point fine k- and q-mesh): 2.0 h on 60 vCPUs (Intel Xeon).", "Together these used 123 vCPU-hours."]}}